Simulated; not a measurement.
{"subject": "A step of wet etching: the Si–O bond of Si(NH₂)₂(OH)–OSiH₃, attacked in water by HF with H₃PO₄, with 3 further water molecules", "context": "The cluster is a free molecule that stands for one site of silicon oxynitride, with no lattice to hold it. The etchant is met in hot phosphoric acid with a fluoride. Clusters and etchants are crossed systematically, so this needn't be a workable etch, and one step's rate isn't a film's etch rate.", "cluster_smiles": "N[Si:1](N)(O)[O:2][SiH3]", "etchant_smiles": "[FH:3].OP(O)(O)=O", "numbered_atoms": "1 is the centre, 2 leaves it, and 3 or an atom like it attacks. Protons on N, O, S and halogens are free to move, so the names are of the starting forms.", "total_charge": 0, "method": {"search": "A learned potential (OrbMol-v2), with a correction for the solvent that we fitted to DFT, searched at random for the complexes, intermediates and saddles, with protons passing directly or by way of the other molecules. It kept only paths on which the named etchant breaks the named bond, though a water may bind the centre too, and which leave the cluster's other bonds whole. So an attack by another of the molecules, on another bond or on a capping group may be faster. Most of that search ran on a quicker network that we taught to copy the potential, which then refined the lowest. All structures are closed shells, so no path by way of radicals, or of the solid's own electrons and holes, was searched.", "structures_and_vibrations": "B3LYP-D4 in PySCF, in a C-PCM continuum of water with SMD's radii (but at least 2 Å for metals), then converged the lowest candidates, followed each saddle downhill to both its ends by relaxations in short steps, and gave the vibrations, by differences of its forces. Its basis is def2-SVP on H to F, and def2-TZVP on heavier atoms without the main groups' f functions, with diffuse functions on N, chalcogens and halogens. Every structure, vibration and energy here is from DFT or beyond. ", "energies": "Final energies are single points by PySCF, in the def2-TZVPD basis with density fitting, in SMD's continuum of water at 25 °C, with SMD18's radii for Br and I and at least 2 Å for each metal. Elements past Kr have def2's scalar-relativistic core potentials, and there is no other relativity, no spin–orbit coupling and no counterpoise correction. The second continuum is C-PCM, with 1.2 times the van der Waals radii (1.32 Å for H, and at least 2.4 Å for metals) and no surface tensions. The values in a vacuum are on the same structures. There most ions with two or more negative charges don't bind their last electrons, which only the basis holds in. CCSD(T) is a composite estimate of its basis limit in a vacuum, with ωB97M-V's solvation energy added: Hartree–Fock in quadruple zeta, MP2's correlation extrapolated from triple and quadruple zeta (both by PySCF), and Psi4's DLPNO-CCSD(T) less its local MP2 in triple zeta, with its normal cut-offs, but for a tight one on pairs and looser ones on triples. The bases are jun-cc-pV(n+d)Z for H, B to F and Al to Cl, cc-pwCVnZ for the d block, and aug-cc-pwCVnZ less its highest diffuse shell for the heavier p block, with core potentials from Cu on. The d block's outer cores and the heavier p block's d shells are correlated, and other cores are frozen. On 14 small reactions of ours, the local approximation was 0.014 eV (0.6% of their mean size) from canonical CCSD(T) on average, and at most 0.04 eV (3%), and bound every complex a little too weakly.", "charges_and_bond_orders": "Charges, Wiberg's bond orders (both in intrinsic atomic orbitals) and frontier levels are ωB97M-V's in SMD. Atoms are numbered by their lines in that point's own structure, and angles are in degrees.", "free_energies": "A free energy adds to each method's energy the zero-point and thermal terms of a rigid rotor and harmonic oscillator, with Grimme's free-rotor entropy for soft modes, at 1 mol/L. Each state is the lowest arrangement that was found for it, with no symmetry number or entropy of conformers, so values are for one bond. Changes of conformer and of hydrogen bonds, the moves of protons away from an intermediate's centre or within the reactants' and products' complexes, and a metal's uptake of water are all taken to be fast.", "barriers_and_rates": "The barrier is the largest rise in free energy along the path, from the separate reactants, their complex, or any intermediate that is reached before that rise's top. B3LYP-D4, with estimated thermal terms, judges which minima off the path are so reached. But where such a minimum seemed deep enough to raise the barrier, and its way in lay within about 30 kJ/mol of that top, ωB97M-V at 25 °C settles it for all methods. Every method's barrier is along the path that is lowest by ωB97M-V, which needn't be its own lowest. Rates are Eyring's, with no tunnelling or recrossing. The continuum is that of pure water at 25 °C at every temperature, which is a rough stand-in for a hot or concentrated bath, and its own entropy is counted in the energy. Bringing molecules together costs a gas's entropy here, so a barrier from the separate reactants probably grows too fast with temperature, by roughly 15 kJ/mol in 100 K, and these rates give no reliable activation energy."}, "known_errors": "These calculations missed their check against measurements, in every method. On 31 measured rates of molecules in water, ωB97M-V's barriers are 13 kJ/mol (17%) off on average, which is over a hundredfold in rate. It orders 49 of 53 clearly different pairs of molecules' rates rightly, but its differences are about as far off as the measured ones are large. Against 19 etch rates of Si, Ge and their compounds, each taken as one site's barrier, it's 27 kJ/mol (30%) off, and orders only 16 of 21 clear pairs rightly, so it doesn't predict selectivities. Its 22 activation energies are 30 kJ/mol (51%) too low on average. No molecule tested an oxidation, fluoride's attack on Si, or any bond of Si or Ge but Si–O, and nothing tested HfO₂, ZrO₂, a low-k film or any III–V compound but AlN. For Si–O bonds, ωB97M-V's barriers are 13 kJ/mol (19%) too high on average for four methylsiloxanes with H₃O⁺ and OH⁻, but 30 (30%) too low against six etch rates of silica. In our own tests, three new searches in place of the one, with an earlier and less thorough way of following them up, moved 102 barriers by 4 kJ/mol (6%) on average, 13 of them by over 10, and by at most 26. Converging and vibrating the structures again in a triple-zeta basis on every atom moved 21 smaller cases' barriers by 1.2 kJ/mol (1.4%) on average, and by at most 4. The forces leave out the grid's response. Adding it, on a finer grid, moved 34 structures' free energies by 0.3 kJ/mol on average (0.4% of a typical barrier), and by at most 3.", "separate_reactants": {"about": "The zero of every level is the cluster alone at 1 mol/L, and the etchant together with its waters at 1 mol/L, each in the continuum. That leaves out the coming together of HF and H₃PO₄ from a dilute bath, whose free energy is +3 kJ/mol by ωB97M-V at 1 mol/L, from three waters round each.", "cluster": {"centre": "Si2", "centre's_charge": 1.85, "centre's_neighbours": [{"atoms": "Si2–O5", "group": "O(Si), which leaves", "length_ang": 1.643, "bond_order": 0.69, "charge": -1.02, "hydrogen_bonds_accepted": 0}, {"atoms": "Si2–N1", "group": "NH₂", "length_ang": 1.702, "bond_order": 0.82, "charge": -1.06, "hydrogen_bonds_accepted": 0, "angle_from_the_leaving_atom": 107}, {"atoms": "Si2–N3", "group": "NH₂", "length_ang": 1.7, "bond_order": 0.83, "charge": -1.06, "hydrogen_bonds_accepted": 0, "angle_from_the_leaving_atom": 117}, {"atoms": "Si2–O4", "group": "OH", "length_ang": 1.658, "bond_order": 0.72, "charge": -0.92, "hydrogen_bonds_accepted": 0, "angle_from_the_leaving_atom": 101}], "highest_filled_eV": -9.888, "lowest_empty_eV": 0.752}, "etchant_with_its_waters": {"molecules": "H₃PO₄ + HF + 3 H₂O", "highest_filled_eV": -11.449}}, "mechanism": "associative: the centre takes a new group, and the bond breaks afterwards", "lowest_path_found": [{"point": "the reactants' complex", "molecules": "Si₂H₉N₂O₂⁺ + H₃PO₄ + F⁻ + 3 H₂O", "free_energy_at_25_C_kJ_per_mol": {"ωB97M-V": -0.9, "PBE0-D3(BJ)": -15.7, "r²SCAN-D4": -16.6, "LC-ωPBE-D3(BJ)": -9.0, "ωB97M-V in C-PCM": 6.1}, "energy_without_thermal_terms_by_ωB97M-V_kJ_per_mol": -69.4, "centre": "Si2", "centre's_charge": 1.91, "centre's_neighbours": [{"atoms": "Si2–O5", "group": "O(Si), which leaves", "length_ang": 1.604, "bond_order": 0.78, "charge": -1.01, "hydrogen_bonds_accepted": 0}, {"atoms": "Si2–N1", "group": "NH₂", "length_ang": 1.717, "bond_order": 0.77, "charge": -1.02, "hydrogen_bonds_accepted": 1, "angle_from_the_leaving_atom": 112}, {"atoms": "Si2–N3", "group": "NH₃", "length_ang": 1.825, "bond_order": 0.55, "charge": -0.81, "hydrogen_bonds_accepted": 0, "angle_from_the_leaving_atom": 103}, {"atoms": "Si2–O4", "group": "OH", "length_ang": 1.599, "bond_order": 0.87, "charge": -0.94, "hydrogen_bonds_accepted": 0, "angle_from_the_leaving_atom": 114}], "imaginary_modes_counted_as_real_per_cm": ["15i"]}, {"point": "held point 1", "what": "No clearly lower saddle was found for this part, in which Si2–F7 forms. So B3LYP-D4 held that bond at a series of lengths, and relaxed each structure from its neighbour, starting from an arrangement that the learned potential had searched for. This is that scan's highest point.", "scan's_lengths_ang": [1.8, 1.94, 2.1, 2.27, 2.43], "scan's_B3LYP-D4_energies_above_a_minimum_with_the_bond_whole_kJ_per_mol": [26.7, 29.0, 35.2, 39.1, 39.2], "free_energy_at_25_C_kJ_per_mol": {"ωB97M-V": 3.8, "PBE0-D3(BJ)": -0.7, "r²SCAN-D4": -6.0, "LC-ωPBE-D3(BJ)": 2.1, "ωB97M-V in C-PCM": 9.5}, "energy_without_thermal_terms_by_ωB97M-V_kJ_per_mol": -72.5, "centre": "Si2", "centre's_charge": 1.88, "centre's_neighbours": [{"atoms": "Si2–O5", "group": "O(Si), which leaves", "length_ang": 1.632, "bond_order": 0.72, "charge": -1.02, "hydrogen_bonds_accepted": 0}, {"atoms": "Si2–N1", "group": "NH₂", "length_ang": 1.718, "bond_order": 0.79, "charge": -1.0, "hydrogen_bonds_accepted": 1, "angle_from_the_leaving_atom": 105}, {"atoms": "Si2–N3", "group": "NH₃", "length_ang": 1.824, "bond_order": 0.57, "charge": -0.8, "hydrogen_bonds_accepted": 0, "angle_from_the_leaving_atom": 100}, {"atoms": "Si2–O4", "group": "OH", "length_ang": 1.632, "bond_order": 0.79, "charge": -0.89, "hydrogen_bonds_accepted": 0, "angle_from_the_leaving_atom": 104}, {"atoms": "Si2–F7", "group": "F", "length_ang": 2.433, "bond_order": 0.13, "charge": -0.66, "hydrogen_bonds_accepted": 2, "angle_from_the_leaving_atom": 177}]}, {"point": "intermediate 1", "what": "an adduct", "molecules": "Si₂H₉N₂O₂F + H₃PO₄ + 3 H₂O", "free_energy_at_25_C_kJ_per_mol": {"ωB97M-V": -49.0, "PBE0-D3(BJ)": -51.6, "r²SCAN-D4": -59.2, "LC-ωPBE-D3(BJ)": -51.1, "ωB97M-V in C-PCM": -43.5}, "energy_without_thermal_terms_by_ωB97M-V_kJ_per_mol": -129.0, "centre": "Si2", "centre's_charge": 1.87, "centre's_neighbours": [{"atoms": "Si2–O5", "group": "O(Si), which leaves", "length_ang": 1.65, "bond_order": 0.71, "charge": -1.01, "hydrogen_bonds_accepted": 0}, {"atoms": "Si2–N1", "group": "NH₂", "length_ang": 1.757, "bond_order": 0.71, "charge": -0.97, "hydrogen_bonds_accepted": 1, "angle_from_the_leaving_atom": 124}, {"atoms": "Si2–N3", "group": "NH₃", "length_ang": 1.947, "bond_order": 0.45, "charge": -0.78, "hydrogen_bonds_accepted": 0, "angle_from_the_leaving_atom": 89}, {"atoms": "Si2–O4", "group": "OH", "length_ang": 1.687, "bond_order": 0.67, "charge": -0.86, "hydrogen_bonds_accepted": 1, "angle_from_the_leaving_atom": 119}, {"atoms": "Si2–F7", "group": "F", "length_ang": 1.725, "bond_order": 0.49, "charge": -0.62, "hydrogen_bonds_accepted": 1, "angle_from_the_leaving_atom": 93}]}, {"point": "saddle 1", "what": "Between the two ends of its descents, H24 moves from O11 to N1.", "unstable_mode_per_cm": "474i", "that_mode_mostly_changes": ["N1–H24", "O11–H24"], "free_energy_at_25_C_kJ_per_mol": {"ωB97M-V": -45.8, "PBE0-D3(BJ)": -50.5, "r²SCAN-D4": -59.3, "LC-ωPBE-D3(BJ)": -49.2, "ωB97M-V in C-PCM": -37.9}, "energy_without_thermal_terms_by_ωB97M-V_kJ_per_mol": -123.5, "centre": "Si2", "centre's_charge": 1.88, "centre's_neighbours": [{"atoms": "Si2–O5", "group": "O(Si), which leaves", "length_ang": 1.653, "bond_order": 0.71, "charge": -1.02, "hydrogen_bonds_accepted": 0}, {"atoms": "Si2–N1", "group": "NH₂", "length_ang": 1.774, "bond_order": 0.67, "charge": -0.95, "hydrogen_bonds_accepted": 1, "angle_from_the_leaving_atom": 123}, {"atoms": "Si2–N3", "group": "NH₃", "length_ang": 1.975, "bond_order": 0.43, "charge": -0.77, "hydrogen_bonds_accepted": 0, "angle_from_the_leaving_atom": 87}, {"atoms": "Si2–O4", "group": "OH", "length_ang": 1.668, "bond_order": 0.7, "charge": -0.88, "hydrogen_bonds_accepted": 1, "angle_from_the_leaving_atom": 121}, {"atoms": "Si2–F7", "group": "F", "length_ang": 1.701, "bond_order": 0.51, "charge": -0.63, "hydrogen_bonds_accepted": 0, "angle_from_the_leaving_atom": 94}], "other_changing_bonds": [{"atoms": "N1–H24", "length_ang": 1.412, "bond_order": 0.32}, {"atoms": "O11–H24", "length_ang": 1.126, "bond_order": 0.52}]}, {"point": "intermediate 2", "what": "an adduct", "molecules": "Si₂H₁₀N₂O₂F⁺ + H₂PO₄⁻ + 3 H₂O", "free_energy_at_25_C_kJ_per_mol": {"ωB97M-V": -81.2, "PBE0-D3(BJ)": -80.5, "r²SCAN-D4": -87.3, "LC-ωPBE-D3(BJ)": -84.8, "ωB97M-V in C-PCM": -71.1}, "energy_without_thermal_terms_by_ωB97M-V_kJ_per_mol": -163.8, "centre": "Si2", "centre's_charge": 1.91, "centre's_neighbours": [{"atoms": "Si2–O5", "group": "O(Si), which leaves", "length_ang": 1.636, "bond_order": 0.69, "charge": -1.02, "hydrogen_bonds_accepted": 0}, {"atoms": "Si2–N1", "group": "NH₃", "length_ang": 1.937, "bond_order": 0.46, "charge": -0.76, "hydrogen_bonds_accepted": 0, "angle_from_the_leaving_atom": 90}, {"atoms": "Si2–N3", "group": "NH₃", "length_ang": 1.924, "bond_order": 0.48, "charge": -0.77, "hydrogen_bonds_accepted": 0, "angle_from_the_leaving_atom": 92}, {"atoms": "Si2–O4", "group": "OH", "length_ang": 1.632, "bond_order": 0.79, "charge": -0.94, "hydrogen_bonds_accepted": 0, "angle_from_the_leaving_atom": 123}, {"atoms": "Si2–F7", "group": "F", "length_ang": 1.64, "bond_order": 0.58, "charge": -0.6, "hydrogen_bonds_accepted": 0, "angle_from_the_leaving_atom": 117}]}, {"point": "saddle 2", "what": "Between the two ends of its descents, Si2–O15 forms.", "unstable_mode_per_cm": "51i", "that_mode_mostly_changes": ["Si2–O15"], "free_energy_at_25_C_kJ_per_mol": {"ωB97M-V": -41.6, "PBE0-D3(BJ)": -36.6, "r²SCAN-D4": -45.6, "LC-ωPBE-D3(BJ)": -41.5, "ωB97M-V in C-PCM": -29.0}, "energy_without_thermal_terms_by_ωB97M-V_kJ_per_mol": -132.6, "centre": "Si2", "centre's_charge": 1.87, "centre's_neighbours": [{"atoms": "Si2–O5", "group": "O(Si), which leaves", "length_ang": 1.653, "bond_order": 0.68, "charge": -1.03, "hydrogen_bonds_accepted": 0}, {"atoms": "Si2–N1", "group": "NH₃", "length_ang": 1.907, "bond_order": 0.49, "charge": -0.77, "hydrogen_bonds_accepted": 0, "angle_from_the_leaving_atom": 93}, {"atoms": "Si2–N3", "group": "NH₃", "length_ang": 1.895, "bond_order": 0.52, "charge": -0.77, "hydrogen_bonds_accepted": 0, "angle_from_the_leaving_atom": 100}, {"atoms": "Si2–O4", "group": "OH", "length_ang": 1.672, "bond_order": 0.73, "charge": -0.91, "hydrogen_bonds_accepted": 0, "angle_from_the_leaving_atom": 111}, {"atoms": "Si2–F7", "group": "F", "length_ang": 1.684, "bond_order": 0.54, "charge": -0.62, "hydrogen_bonds_accepted": 0, "angle_from_the_leaving_atom": 99}, {"atoms": "Si2–O15", "group": "OH₂", "length_ang": 2.733, "bond_order": 0.09, "charge": -0.73, "hydrogen_bonds_accepted": 1, "angle_from_the_leaving_atom": 173}]}, {"point": "intermediate 3", "what": "an adduct", "molecules": "Si₂H₁₂N₂O₃F⁺ + H₂PO₄⁻ + 2 H₂O", "free_energy_at_25_C_kJ_per_mol": {"ωB97M-V": -75.7, "PBE0-D3(BJ)": -70.1, "r²SCAN-D4": -78.9, "LC-ωPBE-D3(BJ)": -80.7, "ωB97M-V in C-PCM": -58.0}, "energy_without_thermal_terms_by_ωB97M-V_kJ_per_mol": -170.8, "centre": "Si2", "centre's_charge": 1.84, "centre's_neighbours": [{"atoms": "Si2–O5", "group": "O(Si), which leaves", "length_ang": 1.735, "bond_order": 0.55, "charge": -1.01, "hydrogen_bonds_accepted": 1}, {"atoms": "Si2–N1", "group": "NH₃", "length_ang": 1.946, "bond_order": 0.46, "charge": -0.75, "hydrogen_bonds_accepted": 0, "angle_from_the_leaving_atom": 89}, {"atoms": "Si2–N3", "group": "NH₃", "length_ang": 1.927, "bond_order": 0.47, "charge": -0.76, "hydrogen_bonds_accepted": 0, "angle_from_the_leaving_atom": 92}, {"atoms": "Si2–O4", "group": "OH₂", "length_ang": 1.867, "bond_order": 0.43, "charge": -0.71, "hydrogen_bonds_accepted": 0, "angle_from_the_leaving_atom": 89}, {"atoms": "Si2–F7", "group": "F", "length_ang": 1.697, "bond_order": 0.51, "charge": -0.64, "hydrogen_bonds_accepted": 0, "angle_from_the_leaving_atom": 175}, {"atoms": "Si2–O15", "group": "OH", "length_ang": 1.712, "bond_order": 0.63, "charge": -0.93, "hydrogen_bonds_accepted": 0, "angle_from_the_leaving_atom": 92}]}, {"point": "saddle 3", "what": "Between the two ends of its descents, H25 moves from O4 to O8.", "unstable_mode_per_cm": "603i", "that_mode_mostly_changes": ["O4–H25", "O8–H25"], "free_energy_at_25_C_kJ_per_mol": {"ωB97M-V": -75.2, "PBE0-D3(BJ)": -71.8, "r²SCAN-D4": -84.2, "LC-ωPBE-D3(BJ)": -79.7, "ωB97M-V in C-PCM": -65.6}, "energy_without_thermal_terms_by_ωB97M-V_kJ_per_mol": -164.5, "note": "By ωB97M-V, with the thermal terms, it lies under a neighbouring minimum, and so is no barrier from that side.", "centre": "Si2", "centre's_charge": 1.84, "centre's_neighbours": [{"atoms": "Si2–O5", "group": "O(Si), which leaves", "length_ang": 1.762, "bond_order": 0.53, "charge": -1.0, "hydrogen_bonds_accepted": 1}, {"atoms": "Si2–N1", "group": "NH₃", "length_ang": 1.938, "bond_order": 0.46, "charge": -0.76, "hydrogen_bonds_accepted": 0, "angle_from_the_leaving_atom": 91}, {"atoms": "Si2–N3", "group": "NH₃", "length_ang": 1.947, "bond_order": 0.45, "charge": -0.75, "hydrogen_bonds_accepted": 0, "angle_from_the_leaving_atom": 91}, {"atoms": "Si2–O4", "group": "OH", "length_ang": 1.791, "bond_order": 0.52, "charge": -0.8, "hydrogen_bonds_accepted": 1, "angle_from_the_leaving_atom": 91}, {"atoms": "Si2–F7", "group": "F", "length_ang": 1.71, "bond_order": 0.5, "charge": -0.65, "hydrogen_bonds_accepted": 0, "angle_from_the_leaving_atom": 180}, {"atoms": "Si2–O15", "group": "OH", "length_ang": 1.728, "bond_order": 0.61, "charge": -0.93, "hydrogen_bonds_accepted": 0, "angle_from_the_leaving_atom": 89}], "other_changing_bonds": [{"atoms": "O4–H25", "length_ang": 1.238, "bond_order": 0.38}, {"atoms": "O8–H25", "length_ang": 1.175, "bond_order": 0.45}]}, {"point": "intermediate 4", "what": "an adduct", "molecules": "Si₂H₁₁N₂O₃F + H₃PO₄ + 2 H₂O", "free_energy_at_25_C_kJ_per_mol": {"ωB97M-V": -73.6, "PBE0-D3(BJ)": -68.7, "r²SCAN-D4": -80.2, "LC-ωPBE-D3(BJ)": -76.8, "ωB97M-V in C-PCM": -66.3}, "energy_without_thermal_terms_by_ωB97M-V_kJ_per_mol": -167.2, "centre": "Si2", "centre's_charge": 1.83, "centre's_neighbours": [{"atoms": "Si2–O5", "group": "O(Si), which leaves", "length_ang": 1.775, "bond_order": 0.51, "charge": -0.99, "hydrogen_bonds_accepted": 1}, {"atoms": "Si2–N1", "group": "NH₃", "length_ang": 1.944, "bond_order": 0.46, "charge": -0.76, "hydrogen_bonds_accepted": 0, "angle_from_the_leaving_atom": 91}, {"atoms": "Si2–N3", "group": "NH₃", "length_ang": 1.95, "bond_order": 0.45, "charge": -0.75, "hydrogen_bonds_accepted": 0, "angle_from_the_leaving_atom": 91}, {"atoms": "Si2–O4", "group": "OH", "length_ang": 1.759, "bond_order": 0.56, "charge": -0.86, "hydrogen_bonds_accepted": 1, "angle_from_the_leaving_atom": 91}, {"atoms": "Si2–F7", "group": "F", "length_ang": 1.716, "bond_order": 0.49, "charge": -0.65, "hydrogen_bonds_accepted": 0, "angle_from_the_leaving_atom": 178}, {"atoms": "Si2–O15", "group": "OH", "length_ang": 1.735, "bond_order": 0.6, "charge": -0.93, "hydrogen_bonds_accepted": 0, "angle_from_the_leaving_atom": 88}]}, {"point": "saddle 4", "what": "Between the two ends of its descents, H24 moves from O10 to O5.", "unstable_mode_per_cm": "447i", "that_mode_mostly_changes": ["O10–H24", "O5–H24"], "free_energy_at_25_C_kJ_per_mol": {"ωB97M-V": -69.0, "PBE0-D3(BJ)": -65.8, "r²SCAN-D4": -77.7, "LC-ωPBE-D3(BJ)": -74.1, "ωB97M-V in C-PCM": -60.7}, "energy_without_thermal_terms_by_ωB97M-V_kJ_per_mol": -157.3, "note": "By ωB97M-V, with the thermal terms, it lies under a neighbouring minimum, and so is no barrier from that side.", "centre": "Si2", "centre's_charge": 1.84, "centre's_neighbours": [{"atoms": "Si2–O5", "group": "OH(Si), which leaves", "length_ang": 1.841, "bond_order": 0.44, "charge": -0.9, "hydrogen_bonds_accepted": 0}, {"atoms": "Si2–N1", "group": "NH₃", "length_ang": 1.939, "bond_order": 0.47, "charge": -0.76, "hydrogen_bonds_accepted": 0, "angle_from_the_leaving_atom": 90}, {"atoms": "Si2–N3", "group": "NH₃", "length_ang": 1.945, "bond_order": 0.45, "charge": -0.75, "hydrogen_bonds_accepted": 0, "angle_from_the_leaving_atom": 90}, {"atoms": "Si2–O4", "group": "OH", "length_ang": 1.733, "bond_order": 0.6, "charge": -0.88, "hydrogen_bonds_accepted": 1, "angle_from_the_leaving_atom": 91}, {"atoms": "Si2–F7", "group": "F", "length_ang": 1.7, "bond_order": 0.51, "charge": -0.64, "hydrogen_bonds_accepted": 0, "angle_from_the_leaving_atom": 176}, {"atoms": "Si2–O15", "group": "OH", "length_ang": 1.726, "bond_order": 0.6, "charge": -0.93, "hydrogen_bonds_accepted": 0, "angle_from_the_leaving_atom": 84}], "other_changing_bonds": [{"atoms": "O5–H24", "length_ang": 1.166, "bond_order": 0.45}, {"atoms": "O10–H24", "length_ang": 1.249, "bond_order": 0.38}]}, {"point": "intermediate 5", "what": "an adduct", "molecules": "Si₂H₁₂N₂O₃F⁺ + H₂PO₄⁻ + 2 H₂O", "free_energy_at_25_C_kJ_per_mol": {"ωB97M-V": -63.8, "PBE0-D3(BJ)": -59.3, "r²SCAN-D4": -69.6, "LC-ωPBE-D3(BJ)": -68.1, "ωB97M-V in C-PCM": -54.1}, "energy_without_thermal_terms_by_ωB97M-V_kJ_per_mol": -158.2, "centre": "Si2", "centre's_charge": 1.84, "centre's_neighbours": [{"atoms": "Si2–O5", "group": "OH(Si), which leaves", "length_ang": 1.873, "bond_order": 0.41, "charge": -0.86, "hydrogen_bonds_accepted": 0}, {"atoms": "Si2–N1", "group": "NH₃", "length_ang": 1.935, "bond_order": 0.47, "charge": -0.76, "hydrogen_bonds_accepted": 0, "angle_from_the_leaving_atom": 90}, {"atoms": "Si2–N3", "group": "NH₃", "length_ang": 1.942, "bond_order": 0.46, "charge": -0.75, "hydrogen_bonds_accepted": 0, "angle_from_the_leaving_atom": 90}, {"atoms": "Si2–O4", "group": "OH", "length_ang": 1.724, "bond_order": 0.61, "charge": -0.88, "hydrogen_bonds_accepted": 1, "angle_from_the_leaving_atom": 90}, {"atoms": "Si2–F7", "group": "F", "length_ang": 1.692, "bond_order": 0.52, "charge": -0.64, "hydrogen_bonds_accepted": 0, "angle_from_the_leaving_atom": 176}, {"atoms": "Si2–O15", "group": "OH", "length_ang": 1.723, "bond_order": 0.6, "charge": -0.92, "hydrogen_bonds_accepted": 0, "angle_from_the_leaving_atom": 83}]}, {"point": "saddle 5", "what": "Between the two ends of its descents, Si2–O5 breaks.", "unstable_mode_per_cm": "85i", "that_mode_mostly_changes": ["Si2–O5"], "free_energy_at_25_C_kJ_per_mol": {"ωB97M-V": -40.1, "PBE0-D3(BJ)": -33.8, "r²SCAN-D4": -45.9, "LC-ωPBE-D3(BJ)": -38.1, "ωB97M-V in C-PCM": -26.6}, "energy_without_thermal_terms_by_ωB97M-V_kJ_per_mol": -137.8, "centre": "Si2", "centre's_charge": 1.89, "centre's_neighbours": [{"atoms": "Si2–O5", "group": "OH(Si), which leaves", "length_ang": 2.631, "bond_order": 0.1, "charge": -0.9, "hydrogen_bonds_accepted": 0}, {"atoms": "Si2–N1", "group": "NH₃", "length_ang": 1.931, "bond_order": 0.49, "charge": -0.76, "hydrogen_bonds_accepted": 0, "angle_from_the_leaving_atom": 90}, {"atoms": "Si2–N3", "group": "NH₃", "length_ang": 1.906, "bond_order": 0.48, "charge": -0.76, "hydrogen_bonds_accepted": 0, "angle_from_the_leaving_atom": 81}, {"atoms": "Si2–O4", "group": "OH", "length_ang": 1.672, "bond_order": 0.69, "charge": -0.88, "hydrogen_bonds_accepted": 1, "angle_from_the_leaving_atom": 77}, {"atoms": "Si2–F7", "group": "F", "length_ang": 1.641, "bond_order": 0.57, "charge": -0.61, "hydrogen_bonds_accepted": 0, "angle_from_the_leaving_atom": 176}, {"atoms": "Si2–O15", "group": "OH", "length_ang": 1.673, "bond_order": 0.7, "charge": -0.9, "hydrogen_bonds_accepted": 0, "angle_from_the_leaving_atom": 75}]}, {"point": "the products' complex", "molecules": "SiH₈N₂O₂F⁺ + H₂PO₄⁻ + SiH₄O + 2 H₂O", "free_energy_at_25_C_kJ_per_mol": {"ωB97M-V": -73.6, "PBE0-D3(BJ)": -74.0, "r²SCAN-D4": -83.7, "LC-ωPBE-D3(BJ)": -74.2, "ωB97M-V in C-PCM": -68.0}, "energy_without_thermal_terms_by_ωB97M-V_kJ_per_mol": -160.4, "centre": "Si2", "centre's_charge": 1.9, "centre's_neighbours": [{"atoms": "Si2–O5", "group": "OH(Si), which leaves", "length_ang": 3.553, "bond_order": 0, "charge": -0.9, "hydrogen_bonds_accepted": 2}, {"atoms": "Si2–N1", "group": "NH₃", "length_ang": 1.956, "bond_order": 0.46, "charge": -0.77, "hydrogen_bonds_accepted": 0}, {"atoms": "Si2–N3", "group": "NH₃", "length_ang": 1.908, "bond_order": 0.49, "charge": -0.77, "hydrogen_bonds_accepted": 0}, {"atoms": "Si2–O4", "group": "OH", "length_ang": 1.65, "bond_order": 0.73, "charge": -0.9, "hydrogen_bonds_accepted": 1}, {"atoms": "Si2–F7", "group": "F", "length_ang": 1.638, "bond_order": 0.59, "charge": -0.6, "hydrogen_bonds_accepted": 0}, {"atoms": "Si2–O15", "group": "OH", "length_ang": 1.643, "bond_order": 0.75, "charge": -0.93, "hydrogen_bonds_accepted": 0}]}], "another_path": {"mechanism": "associative: the centre takes a new group, and the bond breaks afterwards", "points": ["the reactants' complex", {"point": "saddle 6", "what": "Between the two ends of its descents, Si2–O11 forms and H25 moves from O8 to O4.", "unstable_mode_per_cm": "82i", "that_mode_mostly_changes": ["Si2–O11"], "free_energy_at_25_C_kJ_per_mol": {"ωB97M-V": 18.7, "PBE0-D3(BJ)": 11.7, "r²SCAN-D4": 6.3, "LC-ωPBE-D3(BJ)": 12.7, "ωB97M-V in C-PCM": 25.1}, "energy_without_thermal_terms_by_ωB97M-V_kJ_per_mol": -62.4, "centre": "Si2", "centre's_charge": 1.84, "centre's_neighbours": [{"atoms": "Si2–O5", "group": "O(Si), which leaves", "length_ang": 1.613, "bond_order": 0.77, "charge": -1.01, "hydrogen_bonds_accepted": 0}, {"atoms": "Si2–N1", "group": "NH₃", "length_ang": 1.829, "bond_order": 0.56, "charge": -0.8, "hydrogen_bonds_accepted": 0, "angle_from_the_leaving_atom": 111}, {"atoms": "Si2–N3", "group": "NH₃", "length_ang": 1.873, "bond_order": 0.51, "charge": -0.78, "hydrogen_bonds_accepted": 0, "angle_from_the_leaving_atom": 97}, {"atoms": "Si2–O4", "group": "O", "length_ang": 1.564, "bond_order": 1.05, "charge": -1.04, "hydrogen_bonds_accepted": 2, "angle_from_the_leaving_atom": 126}, {"atoms": "Si2–O11", "group": "O(P)", "length_ang": 2.471, "bond_order": 0.15, "charge": -1.04, "hydrogen_bonds_accepted": 0, "angle_from_the_leaving_atom": 80}], "other_changing_bonds": [{"atoms": "O4–H25", "length_ang": 1.502, "bond_order": 0.19}, {"atoms": "O8–H25", "length_ang": 1.035, "bond_order": 0.64}]}, {"point": "intermediate 6", "what": "an adduct", "molecules": "Si₂H₁₁PN₂O₆ + HF + 3 H₂O", "free_energy_at_25_C_kJ_per_mol": {"ωB97M-V": -62.1, "PBE0-D3(BJ)": -66.4, "r²SCAN-D4": -71.1, "LC-ωPBE-D3(BJ)": -68.9, "ωB97M-V in C-PCM": -56.1}, "energy_without_thermal_terms_by_ωB97M-V_kJ_per_mol": -146.8, "centre": "Si2", "centre's_charge": 1.86, "centre's_neighbours": [{"atoms": "Si2–O5", "group": "O(Si), which leaves", "length_ang": 1.636, "bond_order": 0.7, "charge": -1.02, "hydrogen_bonds_accepted": 0}, {"atoms": "Si2–N1", "group": "NH₃", "length_ang": 1.956, "bond_order": 0.46, "charge": -0.76, "hydrogen_bonds_accepted": 0, "angle_from_the_leaving_atom": 90}, {"atoms": "Si2–N3", "group": "NH₃", "length_ang": 1.923, "bond_order": 0.47, "charge": -0.76, "hydrogen_bonds_accepted": 0, "angle_from_the_leaving_atom": 92}, {"atoms": "Si2–O4", "group": "OH", "length_ang": 1.644, "bond_order": 0.76, "charge": -0.9, "hydrogen_bonds_accepted": 1, "angle_from_the_leaving_atom": 121}, {"atoms": "Si2–O8", "group": "O(P)", "length_ang": 1.674, "bond_order": 0.63, "charge": -0.98, "hydrogen_bonds_accepted": 0, "angle_from_the_leaving_atom": 117}]}, {"point": "saddle 7", "what": "Between the two ends of its descents, Si2–F7 forms.", "unstable_mode_per_cm": "111i", "that_mode_mostly_changes": ["Si2–F7"], "free_energy_at_25_C_kJ_per_mol": {"ωB97M-V": -27.0, "PBE0-D3(BJ)": -26.8, "r²SCAN-D4": -34.0, "LC-ωPBE-D3(BJ)": -33.4, "ωB97M-V in C-PCM": -20.4}, "energy_without_thermal_terms_by_ωB97M-V_kJ_per_mol": -115.7, "centre": "Si2", "centre's_charge": 1.83, "centre's_neighbours": [{"atoms": "Si2–O5", "group": "O(Si), which leaves", "length_ang": 1.648, "bond_order": 0.69, "charge": -1.02, "hydrogen_bonds_accepted": 0}, {"atoms": "Si2–N1", "group": "NH₃", "length_ang": 1.886, "bond_order": 0.53, "charge": -0.77, "hydrogen_bonds_accepted": 0, "angle_from_the_leaving_atom": 101}, {"atoms": "Si2–N3", "group": "NH₃", "length_ang": 1.937, "bond_order": 0.49, "charge": -0.77, "hydrogen_bonds_accepted": 0, "angle_from_the_leaving_atom": 93}, {"atoms": "Si2–O4", "group": "OH", "length_ang": 1.682, "bond_order": 0.7, "charge": -0.85, "hydrogen_bonds_accepted": 1, "angle_from_the_leaving_atom": 110}, {"atoms": "Si2–F7", "group": "F", "length_ang": 2.618, "bond_order": 0.1, "charge": -0.67, "hydrogen_bonds_accepted": 2, "angle_from_the_leaving_atom": 171}, {"atoms": "Si2–O10", "group": "O(P)", "length_ang": 1.732, "bond_order": 0.56, "charge": -0.97, "hydrogen_bonds_accepted": 0, "angle_from_the_leaving_atom": 97}]}, {"point": "intermediate 7", "what": "an adduct", "molecules": "Si₂H₁₂PN₂O₆F + 3 H₂O", "free_energy_at_25_C_kJ_per_mol": {"ωB97M-V": -102.2, "PBE0-D3(BJ)": -98.4, "r²SCAN-D4": -106.5, "LC-ωPBE-D3(BJ)": -108.7, "ωB97M-V in C-PCM": -96.0}, "energy_without_thermal_terms_by_ωB97M-V_kJ_per_mol": -194.9, "centre": "Si2", "centre's_charge": 1.83, "centre's_neighbours": [{"atoms": "Si2–O5", "group": "O(Si), which leaves", "length_ang": 1.757, "bond_order": 0.55, "charge": -1.01, "hydrogen_bonds_accepted": 1}, {"atoms": "Si2–N1", "group": "NH₃", "length_ang": 1.927, "bond_order": 0.47, "charge": -0.76, "hydrogen_bonds_accepted": 0, "angle_from_the_leaving_atom": 90}, {"atoms": "Si2–N3", "group": "NH₃", "length_ang": 1.949, "bond_order": 0.45, "charge": -0.74, "hydrogen_bonds_accepted": 0, "angle_from_the_leaving_atom": 88}, {"atoms": "Si2–O4", "group": "OH", "length_ang": 1.738, "bond_order": 0.59, "charge": -0.89, "hydrogen_bonds_accepted": 1, "angle_from_the_leaving_atom": 178}, {"atoms": "Si2–F7", "group": "F", "length_ang": 1.712, "bond_order": 0.49, "charge": -0.63, "hydrogen_bonds_accepted": 0, "angle_from_the_leaving_atom": 90}, {"atoms": "Si2–O10", "group": "O(P)", "length_ang": 1.771, "bond_order": 0.51, "charge": -0.98, "hydrogen_bonds_accepted": 0, "angle_from_the_leaving_atom": 91}]}, {"point": "saddle 8", "what": "Between the two ends of its descents, Si2–O10 breaks.", "unstable_mode_per_cm": "61i", "that_mode_mostly_changes": ["Si2–O10"], "free_energy_at_25_C_kJ_per_mol": {"ωB97M-V": -58.9, "PBE0-D3(BJ)": -51.6, "r²SCAN-D4": -62.2, "LC-ωPBE-D3(BJ)": -59.6, "ωB97M-V in C-PCM": -47.8}, "energy_without_thermal_terms_by_ωB97M-V_kJ_per_mol": -150.4, "centre": "Si2", "centre's_charge": 1.89, "centre's_neighbours": [{"atoms": "Si2–O5", "group": "O(Si), which leaves", "length_ang": 1.652, "bond_order": 0.69, "charge": -1.02, "hydrogen_bonds_accepted": 0}, {"atoms": "Si2–N1", "group": "NH₃", "length_ang": 1.923, "bond_order": 0.48, "charge": -0.76, "hydrogen_bonds_accepted": 0, "angle_from_the_leaving_atom": 90}, {"atoms": "Si2–N3", "group": "NH₃", "length_ang": 1.926, "bond_order": 0.47, "charge": -0.76, "hydrogen_bonds_accepted": 0, "angle_from_the_leaving_atom": 89}, {"atoms": "Si2–O4", "group": "OH", "length_ang": 1.663, "bond_order": 0.72, "charge": -0.89, "hydrogen_bonds_accepted": 1, "angle_from_the_leaving_atom": 148}, {"atoms": "Si2–F7", "group": "F", "length_ang": 1.638, "bond_order": 0.58, "charge": -0.61, "hydrogen_bonds_accepted": 0, "angle_from_the_leaving_atom": 105}, {"atoms": "Si2–O10", "group": "O(P)", "length_ang": 2.779, "bond_order": 0.07, "charge": -1.07, "hydrogen_bonds_accepted": 0, "angle_from_the_leaving_atom": 70}]}, "intermediate 2", "saddle 2", "intermediate 3", "saddle 3", "intermediate 4", "saddle 4", "intermediate 5", "saddle 5", "the products' complex"]}, "other_minima": [{"point": "intermediate 8", "what": "an adduct", "molecules": "Si₂H₁₂PN₂O₆F + 3 H₂O", "free_energy_at_25_C_kJ_per_mol": {"ωB97M-V": -96.5, "PBE0-D3(BJ)": -92.7, "r²SCAN-D4": -101.8, "LC-ωPBE-D3(BJ)": -103.8, "ωB97M-V in C-PCM": -82.9}, "energy_without_thermal_terms_by_ωB97M-V_kJ_per_mol": -184.1, "centre": "Si2", "centre's_charge": 1.84, "centre's_neighbours": [{"atoms": "Si2–O5", "group": "O(Si), which leaves", "length_ang": 1.73, "bond_order": 0.58, "charge": -1.01, "hydrogen_bonds_accepted": 1}, {"atoms": "Si2–N1", "group": "NH₃", "length_ang": 1.926, "bond_order": 0.47, "charge": -0.75, "hydrogen_bonds_accepted": 0, "angle_from_the_leaving_atom": 90}, {"atoms": "Si2–N3", "group": "NH₃", "length_ang": 1.919, "bond_order": 0.49, "charge": -0.76, "hydrogen_bonds_accepted": 0, "angle_from_the_leaving_atom": 91}, {"atoms": "Si2–O4", "group": "OH₂", "length_ang": 1.851, "bond_order": 0.44, "charge": -0.71, "hydrogen_bonds_accepted": 0, "angle_from_the_leaving_atom": 177}, {"atoms": "Si2–F7", "group": "F", "length_ang": 1.698, "bond_order": 0.5, "charge": -0.63, "hydrogen_bonds_accepted": 0, "angle_from_the_leaving_atom": 92}, {"atoms": "Si2–O10", "group": "O(P)", "length_ang": 1.719, "bond_order": 0.58, "charge": -1.01, "hydrogen_bonds_accepted": 0, "angle_from_the_leaving_atom": 95}]}], "net_reaction": {"about": "That bond's reaction with the neutral reagent, between separate molecules in the continuum with no explicit water, each at 1 mol/L but for water, which is pure. Against eight measured equilibria, ωB97M-V's net reactions are 28 kJ/mol (109%) too favourable for the four in which HF replaces a borate's OH, and 6 (47%) off on average for the rest. Against the NBS tables (Wagman et al., J. Phys. Chem. Ref. Data 11, Suppl. 2, 1982), ωB97M-V in SMD hydrates a lone HF 14 kJ/mol (43%) too weakly, and a water 4 kJ/mol (16%) too strongly, which by itself makes the side with HF too high.", "smiles": "F + N[Si](N)(O)O[SiH3] >> N[Si](N)(O)F + O[SiH3]", "free_energy_at_25_C_kJ_per_mol": {"ωB97M-V": -36.8, "PBE0-D3(BJ)": -34.5, "r²SCAN-D4": -38.9, "LC-ωPBE-D3(BJ)": -34.2, "CCSD(T)": -34.3, "ωB97M-V in C-PCM": -33.5}, "energy_without_thermal_terms_by_ωB97M-V_kJ_per_mol": -30.0}, "other_saddles_or_held_points": {"about": "These are the structures' own B3LYP-D4 energies, with no thermal terms, above the reactants' complex. None is on the paths above.", "list": [{"between": ["intermediate 8", "intermediate 7"], "is_a_saddle": true, "energy_kJ_per_mol": -75.5, "changing_bonds_ang": ["O–H 1.20", "O–H 1.22"]}, {"between": ["intermediate 6", "an adduct"], "is_a_saddle": true, "energy_kJ_per_mol": -9.8, "changing_bonds_ang": ["O–H 1.25", "O–H 1.18"]}, {"between": ["intermediate 8", "intermediate 6"], "is_a_saddle": true, "energy_kJ_per_mol": 5.4, "changing_bonds_ang": ["Si–F 2.42", "F–H 1.06", "O–H 1.32"]}, {"between": ["the reactants' complex", "intermediate 2"], "is_a_saddle": true, "energy_kJ_per_mol": 21.1, "changing_bonds_ang": ["Si–F 2.82", "F–H 1.18", "O–H 1.17"]}]}, "starts_in_the_search": 9023, "series": ["Si–OSiH₃, with OH or NH₂ on the centre, in which what changes is the number of NH₂ groups on the centre", "Si(NH₂)₂(OH)–OSiH₃ with each etchant"], "structures_ang": {"the separate cluster": ["N 0.724 0.107 1.628", "Si -0.572 0.125 0.525", "N -0.948 1.754 0.217", "O -1.983 -0.631 0.955", "O -0.111 -0.798 -0.753", "Si 1.092 -1.103 -1.828", "H 1.263 -0.742 1.788", "H 0.705 0.691 2.461", "H -1.824 2.013 -0.232", "H -0.217 2.435 0.027", "H -2.483 -0.242 1.688", "H 0.589 -2.088 -2.815", "H 2.276 -1.665 -1.131", "H 1.488 0.143 -2.530"], "the reactants' complex": ["N -1.227 0.001 0.818", "Si 0.033 1.158 0.965", "N 0.499 1.581 -0.748", "O 1.360 0.630 1.684", "O -0.503 2.552 1.552", "Si -0.532 3.912 2.487", "F 2.117 -1.721 1.623", "O -0.447 -3.135 -1.322", "P -0.492 -1.843 -2.214", "O -1.652 -0.908 -1.684", "O 0.823 -1.029 -1.917", "O -0.708 -2.181 -3.637", "O -1.793 1.900 -2.393", "O 2.835 -2.068 -0.818", "O -0.181 -2.811 1.222", "H -1.041 -0.918 1.238", "H -2.155 0.319 1.110", "H 0.842 0.738 -1.248", "H 1.231 2.300 -0.801", "H 1.682 -0.346 1.664", "H -1.838 3.970 3.182", "H -0.371 5.090 1.606", "H 0.572 3.855 3.473", "H -0.290 -3.624 1.738", "H -0.332 -3.011 -0.312", "H -1.517 -0.555 -0.731", "H -0.320 1.910 -1.312", "H 1.645 -1.520 -1.502", "H -2.589 2.278 -1.988", "H 2.616 -1.978 0.156", "H 2.923 -3.020 -0.984", "H 0.732 -2.459 1.435", "H -1.922 0.932 -2.342"], "held point 1": ["N 1.385 -1.792 0.877", "Si 0.800 -0.280 1.446", "N -0.839 0.105 0.746", "O 1.737 1.054 1.516", "O 0.386 -0.554 3.000", "Si 0.425 0.000 4.551", "F 1.307 0.207 -0.883", "O -0.147 -3.185 -0.902", "P -0.426 -2.372 -2.223", "O 0.864 -1.547 -2.576", "O -1.513 -1.316 -1.767", "O -0.835 -3.261 -3.330", "O -1.183 2.844 0.206", "O -1.802 0.739 -3.276", "O 0.148 2.197 -2.085", "H 1.633 -2.447 1.621", "H 2.152 -1.742 0.205", "H -1.586 -0.196 1.384", "H -0.970 1.139 0.597", "H 2.059 1.347 0.647", "H 1.829 0.128 5.009", "H -0.292 -0.981 5.397", "H -0.244 1.320 4.634", "H -1.666 -0.522 -2.399", "H 0.362 -2.679 -0.181", "H 1.094 -0.808 -1.894", "H -1.030 -0.350 -0.165", "H -0.676 2.803 -0.640", "H -0.657 3.412 0.790", "H -2.652 1.185 -3.142", "H -1.115 1.356 -2.910", "H 0.777 2.728 -2.597", "H 0.675 1.466 -1.658"], "intermediate 1": ["N 1.319 -0.814 -0.701", "Si 0.820 -0.796 0.984", "N -0.321 -2.337 0.651", "O -0.594 0.045 1.357", "O 1.580 -1.660 2.167", "Si 2.790 -1.398 3.258", "F 1.770 0.615 1.271", "O -2.299 2.239 -2.242", "P -1.792 0.776 -1.992", "O -2.326 0.327 -0.577", "O -0.232 0.890 -1.901", "O -2.289 -0.139 -3.053", "O -1.662 3.834 -0.289", "O 0.914 2.902 -0.255", "O -1.691 -2.659 -1.958", "H 1.289 -1.706 -1.197", "H 2.222 -0.374 -0.885", "H 0.233 -3.199 0.614", "H -0.992 -2.467 1.414", "H -0.445 0.944 1.688", "H 4.061 -1.071 2.567", "H 2.958 -2.654 4.026", "H 2.435 -0.298 4.187", "H 0.354 0.121 -1.452", "H -2.074 2.904 -1.502", "H -1.670 0.254 0.183", "H -0.868 -2.310 -0.231", "H -1.667 4.777 -0.517", "H -0.711 3.602 -0.137", "H 0.605 2.284 -0.948", "H 1.253 2.306 0.438", "H -1.921 -1.831 -2.437", "H -1.050 -3.106 -2.531"], "saddle 1": ["N 1.704 -1.279 -1.176", "Si 1.264 -1.131 0.536", "N -0.004 -2.626 0.298", "O -0.075 -0.187 0.851", "O 1.971 -2.037 1.724", "Si 3.253 -1.855 2.748", "F 2.349 0.164 0.731", "O -1.859 1.740 -2.733", "P -1.328 0.273 -2.477", "O -1.871 -0.159 -1.042", "O 0.213 0.388 -2.368", "O -1.852 -0.630 -3.530", "O -1.766 3.255 -0.568", "O -3.715 1.586 0.269", "O 0.206 2.447 1.185", "H 1.601 -2.196 -1.616", "H 2.643 -0.935 -1.391", "H 0.471 -3.513 0.101", "H -0.543 -2.773 1.157", "H 0.100 0.783 1.014", "H 4.516 -1.684 1.990", "H 3.334 -3.091 3.561", "H 3.053 -0.691 3.645", "H 0.848 -0.397 -1.870", "H -1.758 2.379 -1.964", "H -1.199 -0.136 -0.285", "H -0.689 -2.479 -0.452", "H -2.549 2.807 -0.152", "H -1.998 4.193 -0.653", "H -3.216 0.859 -0.158", "H -3.730 1.360 1.212", "H -0.445 2.821 0.544", "H 1.072 2.745 0.870"], "intermediate 2": ["N 1.023 -0.726 -3.785", "Si -0.012 -0.658 -2.150", "N -1.194 -0.663 -0.631", "O 0.355 0.926 -2.024", "O 0.922 -1.841 -1.513", "Si 1.665 -2.639 -0.287", "F -1.293 -1.141 -3.053", "O -0.084 2.348 0.159", "P 0.599 1.920 1.444", "O 1.928 2.518 1.765", "O -0.364 2.192 2.690", "O 0.688 0.319 1.332", "O -2.822 1.233 2.387", "O 1.955 -0.951 3.286", "O -2.699 1.893 -0.250", "H 2.005 -0.485 -3.617", "H 1.018 -1.659 -4.211", "H -1.646 -1.572 -0.496", "H -0.678 -0.440 0.236", "H 2.033 -0.400 4.082", "H 2.848 -1.875 0.170", "H 2.093 -3.961 -0.800", "H 0.727 -2.831 0.845", "H -3.177 2.648 -0.622", "H 0.159 1.451 -1.196", "H 0.678 -0.073 -4.496", "H -1.944 0.038 -0.709", "H -1.287 1.806 2.595", "H -2.845 0.265 2.449", "H -2.935 1.434 1.424", "H 2.872 -1.131 3.023", "H 1.168 -0.135 2.084", "H -1.757 2.189 -0.131"], "saddle 2": ["N 1.240 -0.044 1.243", "Si -0.632 -0.146 1.598", "N -0.888 0.835 -0.003", "O -0.305 -1.606 2.345", "O -0.594 1.093 2.692", "Si -1.650 1.915 3.647", "F -2.291 -0.430 1.582", "O 1.953 -0.963 -4.044", "P 1.657 -0.358 -2.579", "O 1.670 -1.634 -1.615", "O 2.830 0.517 -2.263", "O 0.284 0.265 -2.541", "O 2.232 2.242 -0.220", "O -2.026 -1.128 -2.631", "O -0.669 -1.961 -0.444", "H 1.571 0.854 0.837", "H 1.753 -0.185 2.119", "H -1.881 0.871 -0.248", "H -0.594 1.808 0.148", "H -1.091 -2.110 2.600", "H -0.874 2.918 4.412", "H -2.670 2.607 2.821", "H -2.332 0.995 4.591", "H 0.778 -1.849 -1.205", "H 1.250 -1.547 -4.377", "H -0.893 -2.812 -0.038", "H 1.563 -0.780 0.605", "H 3.055 2.611 0.133", "H -2.069 -1.738 -3.382", "H 2.510 1.669 -0.979", "H -1.188 -0.612 -2.756", "H -0.388 0.523 -0.864", "H -1.313 -1.820 -1.185"], "intermediate 3": ["N -1.196 -1.686 1.046", "Si -1.203 0.256 0.922", "N -1.202 2.144 0.541", "O -0.950 0.069 -0.918", "O 0.518 0.248 1.142", "Si 1.431 0.831 2.388", "F -2.862 0.185 0.573", "O 1.315 0.402 -2.045", "P 2.157 -0.857 -1.900", "O 2.086 -1.302 -0.362", "O 1.437 -2.053 -2.691", "O 3.573 -0.817 -2.360", "O 1.282 2.863 -0.875", "O -1.290 -2.198 -2.272", "O -1.471 0.461 2.601", "H -1.069 -1.966 2.022", "H -0.441 -2.131 0.514", "H -1.987 2.411 -0.059", "H -1.289 2.696 1.399", "H -1.809 -2.175 -3.092", "H 2.836 0.840 1.911", "H 1.038 2.214 2.748", "H 1.347 -0.033 3.590", "H 1.474 -0.736 0.189", "H -0.038 0.275 -1.338", "H 1.435 1.974 -1.278", "H -2.074 -2.111 0.731", "H 2.064 3.032 -0.329", "H -1.586 -2.995 -1.802", "H -1.254 -0.759 -1.377", "H 0.462 -2.126 -2.533", "H -0.334 2.459 0.067", "H -2.398 0.585 2.846"], "saddle 3": ["N -1.523 -0.965 1.132", "Si -1.146 0.906 0.792", "N -0.805 2.752 0.276", "O -0.989 0.558 -0.957", "O 0.578 0.628 1.029", "Si 1.484 0.893 2.385", "F -2.820 1.169 0.566", "O 0.985 1.142 -2.214", "P 2.012 -0.011 -2.224", "O 2.039 -0.591 -0.739", "O 1.439 -1.203 -3.108", "O 3.363 0.344 -2.722", "O 0.527 -2.840 -0.003", "O -0.940 -1.949 -2.098", "O -1.276 1.321 2.464", "H -1.646 -1.111 2.138", "H -0.779 -1.611 0.829", "H -1.542 3.122 -0.332", "H -0.760 3.363 1.096", "H -1.194 -0.342 -1.297", "H 2.880 0.556 2.003", "H 1.456 2.311 2.815", "H 1.097 0.016 3.516", "H 1.458 -0.088 -0.072", "H 0.010 0.897 -1.605", "H 1.258 -2.242 -0.264", "H -2.391 -1.278 0.687", "H 0.928 -3.704 0.170", "H -0.558 -2.499 -1.371", "H -1.589 -2.501 -2.560", "H 0.527 -1.508 -2.837", "H 0.080 2.866 -0.227", "H -2.162 1.597 2.733"], "intermediate 4": ["N -1.548 -0.962 1.133", "Si -1.156 0.909 0.777", "N -0.803 2.762 0.285", "O -1.021 0.578 -0.945", "O 0.579 0.616 1.013", "Si 1.478 0.841 2.382", "F -2.839 1.200 0.606", "O 0.997 1.190 -2.268", "P 2.001 -0.010 -2.246", "O 1.997 -0.554 -0.761", "O 1.399 -1.182 -3.124", "O 3.345 0.347 -2.751", "O 0.544 -2.830 0.040", "O -0.909 -1.990 -2.087", "O -1.250 1.314 2.461", "H -1.687 -1.102 2.137", "H -0.800 -1.610 0.845", "H -1.526 3.135 -0.337", "H -0.772 3.370 1.108", "H -1.194 -0.328 -1.270", "H 2.871 0.487 2.002", "H 1.475 2.251 2.840", "H 1.073 -0.053 3.494", "H 1.409 -0.048 -0.082", "H 0.112 0.990 -1.726", "H 1.266 -2.226 -0.232", "H -2.408 -1.274 0.674", "H 0.957 -3.690 0.207", "H -0.528 -2.517 -1.344", "H -1.527 -2.570 -2.557", "H 0.500 -1.515 -2.820", "H 0.092 2.874 -0.200", "H -2.129 1.597 2.743"], "saddle 4": ["N -1.579 -0.971 1.127", "Si -1.192 0.890 0.745", "N -0.807 2.731 0.253", "O -1.065 0.551 -0.951", "O 0.607 0.562 0.961", "Si 1.496 0.814 2.368", "F -2.857 1.220 0.656", "O 0.993 1.202 -2.337", "P 1.992 -0.025 -2.214", "O 1.924 -0.513 -0.751", "O 1.397 -1.190 -3.126", "O 3.334 0.343 -2.730", "O 0.589 -2.755 0.087", "O -0.911 -2.029 -2.045", "O -1.144 1.278 2.426", "H -1.767 -1.094 2.126", "H -0.814 -1.619 0.886", "H -1.412 3.048 -0.510", "H -0.947 3.374 1.037", "H -1.193 -0.365 -1.270", "H 2.879 0.447 1.974", "H 1.483 2.235 2.771", "H 1.071 -0.076 3.467", "H 1.217 0.072 0.096", "H 0.129 1.028 -1.820", "H 1.244 -2.084 -0.216", "H -2.412 -1.300 0.631", "H 1.083 -3.574 0.238", "H -0.506 -2.529 -1.296", "H -1.536 -2.628 -2.480", "H 0.512 -1.537 -2.817", "H 0.158 2.861 -0.067", "H -1.967 1.636 2.783"], "intermediate 5": ["N -1.591 -0.977 1.121", "Si -1.217 0.883 0.739", "N -0.814 2.721 0.261", "O -1.062 0.547 -0.945", "O 0.612 0.547 0.972", "Si 1.492 0.808 2.397", "F -2.873 1.218 0.657", "O 1.017 1.193 -2.352", "P 2.010 -0.049 -2.238", "O 1.969 -0.534 -0.786", "O 1.383 -1.198 -3.159", "O 3.337 0.319 -2.800", "O 0.606 -2.711 0.087", "O -0.922 -2.027 -2.035", "O -1.135 1.253 2.420", "H -1.797 -1.101 2.115", "H -0.816 -1.618 0.892", "H -1.409 3.043 -0.508", "H -0.958 3.364 1.044", "H -1.187 -0.368 -1.271", "H 2.873 0.439 2.004", "H 1.466 2.231 2.783", "H 1.051 -0.086 3.484", "H 1.170 0.109 0.172", "H 0.163 1.028 -1.831", "H 1.249 -2.033 -0.237", "H -2.412 -1.315 0.608", "H 1.111 -3.524 0.237", "H -0.502 -2.518 -1.287", "H -1.555 -2.631 -2.451", "H 0.504 -1.540 -2.832", "H 0.155 2.847 -0.050", "H -1.920 1.678 2.790"], "saddle 5": ["N -1.780 -0.885 1.076", "Si -1.546 0.983 0.644", "N -1.033 2.771 0.228", "O -1.040 0.576 -0.898", "O 1.058 0.732 0.929", "Si 1.737 0.715 2.435", "F -3.156 1.252 0.472", "O 1.140 1.162 -2.319", "P 2.070 -0.144 -2.369", "O 2.188 -0.693 -0.957", "O 1.267 -1.200 -3.270", "O 3.324 0.206 -3.094", "O 0.557 -2.503 0.211", "O -0.953 -1.947 -1.942", "O -1.238 1.375 2.241", "H -2.180 -1.056 2.004", "H -0.896 -1.420 1.018", "H -1.329 3.058 -0.710", "H -1.405 3.454 0.894", "H -1.135 -0.344 -1.238", "H 3.160 0.300 2.322", "H 1.672 2.073 3.022", "H 1.044 -0.239 3.337", "H 1.510 0.207 0.204", "H 0.320 1.032 -1.763", "H 1.242 -1.921 -0.210", "H -2.418 -1.339 0.411", "H 1.004 -3.331 0.439", "H -0.528 -2.414 -1.180", "H -1.663 -2.518 -2.272", "H 0.420 -1.520 -2.856", "H -0.010 2.854 0.256", "H -1.401 0.724 2.936"], "the products' complex": ["N -2.133 -1.000 1.093", "Si -1.833 0.789 0.361", "N -1.696 2.578 -0.287", "O -1.557 0.206 -1.159", "O 0.783 -1.249 1.637", "Si 1.664 -1.960 2.843", "F -3.378 1.117 0.795", "O 0.795 0.493 -2.459", "P 1.981 -0.041 -1.527", "O 1.553 -1.330 -0.856", "O 3.127 -0.339 -2.609", "O 2.498 1.045 -0.638", "O -0.890 -2.348 -1.449", "O 1.047 3.342 -0.796", "O -0.612 1.081 1.422", "H -2.513 -0.941 2.044", "H -1.260 -1.538 1.166", "H -2.284 2.748 -1.109", "H -1.986 3.261 0.420", "H -1.464 -0.779 -1.293", "H 1.830 -3.415 2.592", "H 3.009 -1.342 2.962", "H 0.904 -1.750 4.097", "H 1.122 -1.287 0.688", "H -0.092 0.495 -2.010", "H 0.055 -2.085 -1.304", "H -2.799 -1.559 0.550", "H -0.933 -2.664 -2.364", "H 1.312 3.908 -0.057", "H 1.607 2.529 -0.711", "H 2.936 -1.091 -3.195", "H -0.717 2.828 -0.543", "H -0.077 0.299 1.695"], "saddle 6": ["N -1.287 1.923 0.461", "Si -1.728 0.206 0.911", "N -2.823 0.648 2.365", "O -0.608 -0.654 1.582", "O -2.899 -0.353 -0.048", "Si -3.162 -1.063 -1.527", "F 3.126 -2.386 -3.311", "O 1.017 -1.647 -0.076", "P 0.828 -0.697 -1.329", "O 1.983 0.406 -1.235", "O -0.481 0.030 -1.215", "O 1.031 -1.522 -2.586", "O 1.310 0.541 3.049", "O 4.389 -0.552 -1.729", "O 1.441 2.223 0.862", "H -0.250 2.093 0.621", "H -1.439 2.084 -0.542", "H -2.316 1.137 3.114", "H -3.202 -0.208 2.791", "H 2.042 -0.086 3.149", "H -3.009 -0.080 -2.620", "H -2.283 -2.234 -1.725", "H -4.572 -1.520 -1.485", "H -3.635 1.231 2.122", "H 0.401 -1.313 0.686", "H 2.919 0.059 -1.378", "H -1.798 2.656 0.968", "H 2.201 -2.012 -2.989", "H 0.600 0.038 2.568", "H 4.121 -1.297 -2.310", "H 4.800 -0.967 -0.954", "H 1.753 1.646 0.134", "H 1.533 1.668 1.674"], "intermediate 6": ["N -1.288 -1.578 0.163", "Si 0.238 -0.528 0.794", "N 1.700 0.568 1.392", "O 1.154 -0.985 -0.493", "O 0.254 -1.394 2.182", "Si -0.121 -1.625 3.762", "F -0.627 0.485 -3.350", "O -0.720 0.844 0.773", "P -1.586 1.730 -0.215", "O -0.928 3.043 -0.454", "O -2.928 2.008 0.608", "O -1.940 0.878 -1.425", "O 0.023 -2.117 -2.652", "O 1.848 2.861 -0.472", "O 2.014 0.885 -2.434", "H -2.053 -1.568 0.845", "H -1.056 -2.563 0.001", "H 1.869 1.367 0.750", "H 2.575 0.041 1.469", "H 0.662 -2.526 -3.255", "H -1.593 -1.697 3.925", "H 0.496 -2.898 4.201", "H 0.409 -0.504 4.576", "H 1.892 0.217 -1.727", "H 0.755 -1.514 -1.234", "H -1.204 0.693 -2.476", "H 1.522 0.977 2.315", "H 0.875 3.010 -0.443", "H -0.214 -1.263 -3.070", "H -3.465 1.217 0.784", "H -1.676 -1.203 -0.711", "H 1.147 0.877 -2.885", "H 1.963 2.262 -1.244"], "saddle 7": ["N 0.600 -1.761 0.384", "Si 0.601 0.125 0.369", "N 1.509 0.018 2.076", "O -0.117 1.565 0.859", "O 1.993 0.438 -0.457", "Si 2.362 0.833 -2.014", "F -1.491 -0.763 1.669", "O -2.218 -1.098 -2.400", "P -1.940 0.033 -1.471", "O -0.459 0.043 -0.998", "O -2.212 1.394 -2.212", "O -2.831 0.037 -0.182", "O -0.098 -2.849 -2.200", "O -0.583 -0.408 4.076", "O -1.169 3.370 -0.873", "H -0.155 -2.078 1.005", "H 0.395 -2.154 -0.560", "H 2.255 -0.685 2.102", "H 1.971 0.910 2.288", "H 0.083 1.934 1.730", "H 1.610 2.038 -2.443", "H 3.815 1.118 -2.058", "H 2.054 -0.290 -2.931", "H -0.457 3.790 -1.379", "H 1.473 -2.190 0.704", "H 0.876 -0.181 2.877", "H -1.848 2.213 -1.733", "H -1.073 -0.588 3.232", "H -0.428 -3.757 -2.135", "H -0.578 -1.251 4.553", "H -0.901 -2.292 -2.343", "H -0.713 2.799 -0.204", "H -2.328 -0.312 0.670"], "intermediate 7": ["N -0.039 -2.289 0.489", "Si -0.775 -0.514 0.345", "N -1.509 1.281 0.149", "O -0.805 -0.345 2.075", "O -0.730 -0.634 -1.407", "Si -1.731 -1.383 -2.474", "F -2.360 -1.160 0.352", "O 1.179 1.064 -1.927", "P 1.952 0.620 -0.609", "O 0.863 0.160 0.386", "O 3.008 -0.395 -0.883", "O 2.600 1.926 -0.044", "O 0.192 1.879 3.207", "O 1.039 3.503 1.237", "O 1.936 -2.802 -1.645", "H -0.773 -3.004 0.495", "H 0.477 -2.397 1.366", "H -1.213 1.900 0.908", "H -1.235 1.732 -0.728", "H -1.646 -0.619 2.467", "H -1.096 -1.276 -3.812", "H -3.066 -0.737 -2.533", "H -1.904 -2.819 -2.140", "H 2.558 -3.515 -1.438", "H 0.614 -2.531 -0.278", "H -2.533 1.264 0.162", "H 2.410 -1.968 -1.407", "H 1.960 2.576 0.429", "H -0.193 1.042 2.826", "H 0.378 0.472 -2.019", "H 0.659 2.938 1.966", "H 0.282 3.790 0.704", "H -0.499 2.241 3.781"], "saddle 8": ["N -2.284 0.955 -0.083", "Si -1.429 -0.024 1.334", "N -0.427 -1.019 2.644", "O -1.466 -1.428 0.445", "O -0.594 1.334 1.767", "Si 0.648 2.351 1.425", "F -2.770 0.001 2.274", "O 1.972 1.100 -2.279", "P 0.876 0.126 -1.650", "O 0.913 0.152 -0.150", "O 1.355 -1.320 -2.157", "O -0.438 0.487 -2.305", "O 0.619 -3.070 -0.274", "O -2.208 -1.545 -2.166", "O 4.157 1.262 -0.746", "H -2.501 1.917 0.192", "H -3.163 0.530 -0.396", "H -0.371 -0.529 3.542", "H -0.814 -1.951 2.823", "H -1.844 -1.446 -0.471", "H 0.452 3.492 2.364", "H 0.586 2.909 0.055", "H 1.983 1.784 1.720", "H 4.708 2.038 -0.937", "H -1.666 0.995 -0.917", "H 0.539 -1.160 2.328", "H 1.108 -2.042 -1.507", "H -1.590 -0.798 -2.379", "H -0.133 -2.538 0.082", "H 2.809 1.160 -1.735", "H -3.090 -1.228 -2.412", "H 3.846 1.399 0.164", "H 0.219 -3.893 -0.595"], "intermediate 8": ["N -1.359 1.567 -0.540", "Si -0.312 0.200 0.324", "N 0.669 -1.193 1.207", "O -1.604 -1.027 -0.181", "O 0.839 1.385 0.837", "Si 0.975 2.216 2.252", "F -1.253 0.400 1.723", "O 2.334 0.458 -2.723", "P 1.735 -0.736 -1.836", "O 0.438 -0.105 -1.192", "O 2.702 -1.126 -0.747", "O 1.323 -1.819 -2.803", "O -3.058 -2.202 1.674", "O -1.085 -2.703 -2.083", "O 2.386 2.579 -1.106", "H -1.861 2.155 0.132", "H -2.061 1.180 -1.178", "H 0.843 -0.988 2.195", "H 0.202 -2.104 1.176", "H -2.177 -1.452 0.526", "H 1.098 1.292 3.409", "H -0.183 3.118 2.475", "H 2.206 3.036 2.160", "H 1.882 3.327 -1.459", "H -0.764 2.188 -1.096", "H 1.586 -1.304 0.734", "H -3.227 -1.605 2.421", "H -0.171 -2.441 -2.396", "H -1.398 -1.702 -0.916", "H 2.428 1.302 -2.192", "H -0.997 -3.610 -1.754", "H 1.806 2.183 -0.410", "H -3.939 -2.469 1.367"]}, "run_times": ["search by a learned potential (OrbMol-v2) plus a model of solvation (33 atoms): 832 s on 32 vCPUs (AMD EPYC).", "convergence of saddles, with the descents to their ends, by B3LYP-D4 in C-PCM water, in PySCF, 14 runs (33 atoms): 364 to 1,548 s each on 16 vCPUs (AMD EPYC, Intel Xeon).", "relaxation of the lowest candidates by B3LYP-D4 in C-PCM water, in PySCF, 12 runs (33 atoms): 166 to 1,210 s each on 16 vCPUs (AMD EPYC, Intel Xeon).", "vibrations by B3LYP-D4 in C-PCM water, in PySCF, 21 runs (33 atoms): 961 to 2,960 s each on 32 vCPUs (AMD EPYC, Intel Xeon).", "def2-TZVPD single points in PySCF, in four functionals in SMD water, and in ωB97M-V also in C-PCM and a vacuum, 26 runs (33 atoms): 822 to 2,331 s each on 8 vCPUs (AMD EPYC, Intel Xeon).", "search by a learned potential (OrbMol-v2) plus a model of solvation, 4 runs (14 to 33 atoms): 141 to 1,093 s each on 16 vCPUs (AMD EPYC, Intel Xeon).", "relaxed scan of a bond by B3LYP-D4 in C-PCM water, in PySCF (33 atoms): 666 s on 16 vCPUs (AMD EPYC).", "relaxation of the lowest candidates by B3LYP-D4 in C-PCM water, in PySCF, 4 runs (2 to 14 atoms): 12 to 174 s each on 4 vCPUs (AMD EPYC).", "vibrations by B3LYP-D4 in C-PCM water, in PySCF, 3 runs (14 to 19 atoms): 98 to 307 s each on 16 vCPUs (AMD EPYC, Intel Xeon).", "relaxation of the lowest candidates by B3LYP-D4 in C-PCM water, in PySCF, 2 runs (19 atoms): 194 to 320 s each on 8 vCPUs (AMD EPYC, Intel Xeon).", "def2-TZVPD single points in PySCF, in four functionals in SMD water, and in ωB97M-V also in C-PCM and a vacuum, 6 runs (2 to 19 atoms): 11 to 429 s each on 4 vCPUs (AMD EPYC).", "search by a learned potential (OrbMol-v2) plus a model of solvation, 3 runs (2 to 10 atoms): 11 to 41 s each on 4 vCPUs (AMD EPYC).", "vibrations by B3LYP-D4 in C-PCM water, in PySCF, 3 runs (2 to 10 atoms): 7 to 106 s each on 4 vCPUs (AMD EPYC)."]}